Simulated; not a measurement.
{"formula": "CoSb2O3Br2", "space_group": "P-1", "property": "effective masses", "method": {"name": "r²SCAN+U+rVV10 without spin–orbit coupling or phonons, as the bare bands' conductivity masses, averaged over each edge's carriers at 300 K", "program": "The DFT code and BoltzTraP2 26.3.1", "known_error": "We have no test on magnets, whose masses depend strongly on the functional and the U."}, "notes": ["A carrier's mass is the harmonic mean over directions.", "The distance to the next band is the least at one k-point, among the states within 0.1 eV of the edge.", "Spin–orbit coupling on its heavy atoms can change the masses markedly.", "The moments are held in their order, which a real crystal may have lost at 300 K. Another order, even of nearly the same energy, can halve or double a heavy mass.", "These masses can depend strongly on the U, and with the same U two codes differed by a quarter in one of our tests. Real carriers in such a crystal may hop as small polarons, which are left out.", "The remaining notes are on the crystal's structure and ground state.", "In our tests on oxides, the gap in r²SCAN with a U missed measured ones by 0.5 eV on average, and was about as often too wide as too narrow.", "r²SCAN+U+rVV10 can choose the wrong magnetic order, or give one to a crystal that really has none."], "structure": {"cell": {"a": 5.28, "b": 8.001, "c": 7.845, "alpha": 88.71, "beta": 80.69, "gamma": 82.48}, "sites": [["Co", "2i", 0.0225, 0.288, 0.4846], ["Sb", "2i", 0.3988, 0.9735, 0.7002], ["Sb", "2i", 0.4284, 0.5273, 0.7086], ["O", "2i", 0.2653, 0.471, 0.4866], ["O", "2i", 0.2767, 0.7589, 0.6386], ["O", "2i", 0.2847, 0.0837, 0.4834], ["Br", "2i", 0.1519, 0.7809, 0.2055], ["Br", "2i", 0.2485, 0.297, 0.1309]], "relaxed_in": "r²SCAN+U+rVV10 (U = 2.3 eV on Co)", "starting_structure": "a calculated one from the Materials Project"}, "values": {"electron_mass_mₑ": 1.3, "electron_masses_by_direction_mₑ": {"at 5° from [1−10]": 0.78, "at 21° from [110]": 1.2, "at 6° from the normal to the ab plane": 5.4}, "electron_mass_within_layers_mₑ": 0.96, "electron_density_of_states_mass_mₑ": 2.2, "effective_density_of_conduction_states_at_300_K_per_cm3": 8.1e+19, "distance_to_the_next_conduction_band_of_its_spin_eV": 0.02, "hole_mass_mₑ": 1.6, "hole_masses_by_direction_mₑ": {"at 27° from [1−10]": 0.67, "at 7° from [110]": 3.7, "at 6° from the normal to the ab plane": 11}, "hole_mass_within_layers_mₑ": 1.1, "hole_density_of_states_mass_mₑ": 3.2, "effective_density_of_valence_states_at_300_K_per_cm3": 1.5e+20, "distance_to_the_next_valence_band_of_its_spin_eV": 0.0}, "ground_state": {"method": "r²SCAN+U+rVV10", "program": "dft", "energy_above_hull_meV_per_atom": 0, "magnetic_order": "antiferromagnetic"}, "notes_on_the_results": {"notes": ["The magnetic cell is twice as large as the crystal's primitive cell. That folds the bands, so the next band can be the same one, brought from another wavevector."]}, "run_times": {"this_property": ["r²SCAN+U+rVV10 single point with band energies, 9 runs (32 atoms, 72 k-points, spin-polarised): from 45 s (bands at 1 k-point) to 3.8 min (bands at 272 k-points) on 16 vCPUs (AMD EPYC), summing to 21 min.", "BoltzTraP2, band interpolation and Boltzmann transport (32 atoms, 22 bands, 626 irreducible k-points): 41 s on 4 vCPUs (Intel Xeon).", "Together these used 5.8 vCPU-hours."]}}